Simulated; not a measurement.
{"reaction": "[As(H₃SiO₄)(OH)₂] ⇌ [As(H₂SiO₄)(OH)₂]⁻ + H⁺", "what": "Loss of a proton from As(III) with 1 × silicate, at a net charge of 0", "ligand": {"name": "silicate", "as_a_neutral_molecule": "H₄SiO₄", "SMILES_without_its_movable_protons,_and_with_its_donors_numbered": "[O-:1][Si]([O-:2])([O-:3])[O-:4]"}, "about": "An equilibrium in water at 25 °C and infinite dilution, of the sort that decides what wet etches, cleans and polishes dissolve and keep in solution. A complex here has one central atom, and is given in its lowest form found, with whatever number of bound waters that has. Ions and ligands are crossed to fill series, so many of these species would really precipitate, polymerise or react further, or form too slowly to be seen, and none of that is considered.", "series": ["Loss of a proton from M(III) with 1 × silicate, at a net charge of 0", "Loss of a proton from As(III) with 1 × L, at a net charge of 0", "Loss of a proton from As(III) with n × silicate, at a net charge of 0", "Loss of a proton from As(III) with 1 × silicate, at a net charge of q"], "method": {"solvent": "There are two models of the water, both inside a continuum. The fuller one gives each solute 12 explicit outer waters, beyond any that are bound to its centre. The other has no outer waters. The continuum has no hydrogen bonds, and hydrates small or highly charged ions too weakly, so without outer waters a reaction that neutralises charge is often too favourable by many powers of ten.", "structures": "The learned potential OrbMol-v2, with a cheap continuum and corrections from DFT, searched the number of bound waters, the donors, the protons' places, the shape and the conformation. The lowest forms were then relaxed in B3LYP-D4 by PySCF, in C-PCM water with SMD's radii, with def2-SVP on H to F, def2-TZVP on heavier atoms (less the main groups' f functions), and diffuse functions on N, chalcogens and halogens. They were ranked by their free energy in ωB97M-V, the main method, less 8 kJ/mol for each bound water, which is our estimate of its gain from outer waters. The lowest was given outer waters, as were any close second and any likely form with one or two more bound waters, which may last only among outer ones. The lowest of those was then taken, by that method and the potential's vibrations, or by DFT's own where those were in doubt. It's used in every method. The model with no outer waters uses the form from which that cluster was begun, which needn't be its own lowest. Except under its clusters, a species is described below as it is with no outer waters.", "outer_waters": "The learned potential searched about 250 arrangements of the outer waters on that form, and B3LYP-D4 relaxed the whole of the likeliest cluster in which the solute keeps its protons and ligands. Its vibrations are from one-sided differences of DFT's forces, less the potential's estimate of their anharmonic error. A solute X has the chemical potential of X(H₂O)₁₂, less that of (H₂O)₁₂ at a twelfth of the liquid's concentration. One minimum so stands for the liquid's many arrangements. Bound waters may come off as it relaxes, which leaves more than 12 outer ones, and those further ones are subtracted at water's own chemical potential. The solute's conformation isn't searched again among the waters, so it may keep an inner hydrogen bond that they would really open. A free ligand, or an ion with only water's ligands, usually has the mean of two or three independent searches. Any CCSD(T) value with outer waters is ωB97M-V's, plus what CCSD(T) changes in the reaction without them, in which each proton is for this counted as H₃O⁺ less H₂O. There is none if a species has another form among the waters.", "free_energies": "All methods share the terms for nuclear motion: a rigid rotor with B3LYP-D4's unscaled harmonic vibrations, from differences of its forces, with Grimme's free-rotor entropy for modes under about 100 cm⁻¹. Small imaginary wavenumbers, which waters' nearly free turns often give, count as real. The terms include the spin's multiplicity and the symmetry number, which for a complex and its clusters is that of its donors on the nearest ideal polyhedron, halved if it's chiral and its ligand isn't. A linear complex has the whole molecule's, if that is larger. Other forms, conformers and orbital degeneracy aren't counted. Solutes are at 1 mol/L, and water is the pure liquid.", "energies": "Final energies are single points by PySCF, in the def2-TZVPD basis with density fitting, in SMD's continuum of water at 25 °C, with SMD18's radii for Br and I and at least 2 Å for each metal. Elements past Kr have def2's scalar-relativistic core potentials, and there is no other relativity, no spin–orbit coupling and no counterpoise correction. The second continuum is C-PCM, with 1.2 times the van der Waals radii (1.32 Å for H, and at least 2.4 Å for metals) and no surface tensions. The values in a vacuum are on the same structures. There most ions with two or more negative charges don't bind their last electrons, which only the basis holds in. CCSD(T) is a composite estimate of its basis limit in a vacuum, with ωB97M-V's solvation energy added: Hartree–Fock in quadruple zeta, MP2's correlation extrapolated from triple and quadruple zeta (both by PySCF), and Psi4's DLPNO-CCSD(T) less its local MP2 in triple zeta, with its normal cut-offs, but for a tight one on pairs and looser ones on triples. The bases are jun-cc-pV(n+d)Z for H, B to F and Al to Cl, cc-pwCVnZ for the d block, and aug-cc-pwCVnZ less its highest diffuse shell for the heavier p block, with core potentials from Cu on. The d block's outer cores and the heavier p block's d shells are correlated, and other cores are frozen. On 14 small reactions of ours, the local approximation was 0.014 eV (0.6% of their mean size) from canonical CCSD(T) on average, and at most 0.04 eV (3%), and bound every complex a little too weakly.", "water": "With outer waters, a water molecule's chemical potential is the step from (H₂O)₁₂ to (H₂O)₁₃, by the means of about 16 searches of each. Without them, it's that of one molecule in the continuum, at 55.34 mol/L.", "protons": "With outer waters, the proton's chemical potential is calculated, as the step from (H₂O)₁₂ to H⁺(H₂O)₁₂. Without them it isn't calculated: its hydration free energy is −1112.5 kJ/mol, which Tissandier and colleagues derived from measurements (as given by Kelly, Cramer and Truhlar, J. Phys. Chem. B 111, 408).", "properties": "Charges, spins and Wiberg's bond orders are of ωB97M-V's orbitals in SMD, in intrinsic atomic orbitals that are built on the free atoms' Hartree–Fock orbitals. The frontier levels are that calculation's too, where the lowest empty one is often a diffuse state, and the dipole is about the centre of mass.", "tests": "Of 464 species that were searched again with twice the starts, 13 came out over 14 kJ/mol lower with outer waters, which is 2.5 powers of ten in a constant, and 13 as much higher. The largest fall was 25 kJ/mol. Of 925 searches of outer waters on ions that had several, 1 ended over 25 kJ/mol above their middle one, or the lower of two. Such a stray is left out, but wouldn't be noticed in a complex with a ligand, which nearly always has only one. In 189 reactions with no outer waters, ωB97M-V/def2-QZVPPD was 2.9 kJ/mol from the main method on average (4.2% of their free energies' mean size). In 189 reactions with no outer waters, ωB97M-V by Psi4 was 0.9 kJ/mol from the main method on average (1.3% of their free energies' mean size).", "runs": "The runs below include those on rival forms, whose warnings needn't apply to the forms that are used."}, "results": [{"model": "with 12 outer waters", "equation": "[As(H₃SiO₄)(OH)₂] ⇌ [As(H₂SiO₄)(OH)₂]⁻ + H⁺", "known_error": "Against 183 pKa values of complexes and oxoacids that were measured, or follow from measured constants, ωB97M-V's values with 12 outer waters were 1.6 powers of ten off on average (26% of their mean size), with a mean error of −0.3. The other methods' average misses were: PBE0-D3(BJ) 2.2, r²SCAN-D4 2.6, CCSD(T) 2.1 (on 81). Between like-charged cases that differ only in the ion or the ligand, the 1548 changes were off by 55% of their measured mean size, and 90% of the 1221 of a power of ten or more had the right sign. Within one oxidation state, the 563 changes were off by 80% of their measured mean size, and 85% of the 362 of a power of ten or more had the right sign. The check of ωB97M-V, whose marks were 2 powers of ten, 50% and 85%, was missed. For the 50 with this case's charges, the mean error was −1.0, with a standard deviation of 2.2. For the 3 with this ion, the mean error was +0.2. For the 2 with this ligand, the mean error was +1.0.", "scatter": "Independent searches of one solute's outer waters scatter by about 6 kJ/mol, which here is a standard deviation of about 1.4 in the value.", "pKa": {"ωB97M-V": 9.3, "PBE0-D3(BJ)": 8.1, "r²SCAN-D4": 7.2, "CCSD(T)": 9.8}, "agreement": "The 4 methods agree in sign, and span 2.6, or 28% of ωB97M-V's value. They share the structures and the model of the water, whose errors aren't in that spread."}, {"model": "with no outer waters", "equation": "[As(H₃SiO₄)(OH)₂] ⇌ [As(H₂SiO₄)(OH)₂]⁻ + H⁺", "known_error": "Against 184 pKa values of complexes and oxoacids that were measured, or follow from measured constants, ωB97M-V's values with no outer waters were 3.7 powers of ten off on average (61% of their mean size), with a mean error of −1.6. The other methods' average misses were: PBE0-D3(BJ) 3.7, r²SCAN-D4 3.6, LC-ωPBE-D3(BJ) 3.8, CCSD(T) 4.3 (on 98). Between like-charged cases that differ only in the ion or the ligand, the 1583 changes were off by 91% of their measured mean size, and 87% of the 1256 of a power of ten or more had the right sign. Within one oxidation state, the 564 changes were off by 118% of their measured mean size, and 85% of the 363 of a power of ten or more had the right sign. The check of ωB97M-V, whose marks were 2 powers of ten, 50% and 85%, was missed. For the 51 with this case's charges, the mean error was −1.4, with a standard deviation of 3.9. For the 3 with this ion, the mean error was +1.4. For the 2 with this ligand, the mean error was +2.7.", "pKa": {"ωB97M-V": 10.6, "PBE0-D3(BJ)": 12.6, "r²SCAN-D4": 11.2, "LC-ωPBE-D3(BJ)": 12.7, "CCSD(T)": 12.7}, "agreement": "The 5 methods agree in sign, and span 2.1, or 20% of ωB97M-V's value. They share the structures and the model of the water, whose errors aren't in that spread.", "in_another_continuum": {"ωB97M-V in C-PCM": 11.5}}], "free_energy's_parts_kJ_per_mol": {"ωB97M-V energy in a vacuum": 1427.1, "ωB97M-V SMD solvation": -204.6, "the protons' cited hydration": -1112.5, "B3LYP-D4 nuclear motion, with spin and symmetry": -49.5, "total with no outer waters": 60.5, "ωB97M-V change to the model with outer waters": -7.2, "total with 12 outer waters": 53.3}, "species": [{"species": "[As(H₃SiO₄)(OH)₂]", "spin": "singlet", "coordination_number": 3, "shape": "trigonal pyramidal", "bonds_to_the_centre": [{"donor": "O of H₃SiO₄", "B3LYP-D4_lengths_Å": [1.813], "ωB97M-V_bond_orders": [0.76]}, {"donor": "OH", "B3LYP-D4_lengths_Å": [1.816, 1.836], "ωB97M-V_bond_orders": [0.8, 0.77]}], "ωB97M-V_charges_e": {"As": 1.41, "H₃SiO₄": -0.56, "OH, on average": -0.42}, "the_ligands'_movable_protons_are_on": {"O": 3}, "most_positive_proton": {"on": "O", "ωB97M-V_charge_e": 0.428, "B3LYP-D4_bond_length_Å": 0.969}, "ωB97M-V_levels_eV": {"highest filled": -10.25, "lowest empty": 0.758}, "ωB97M-V_dipole_D": 9.06, "ωB97M-V_SMD_solvation_energy_kJ_per_mol": -113.4, "CCSD_T1_diagnostic": 0.0137, "B3LYP-D4_zero_point_energy_kJ_per_mol": 196.5, "symmetry_number": 1, "searched": {"relaxations by the learned potential": 220, "constitutions ranked by DFT": 13, "forms that DFT began to relax": 9}, "B3LYP-D4_harmonic_wavenumbers_cm⁻¹": "22 63 144 173 198 210 242 265 288 300 321 329 385 401 424 531 542 561 610 801 806 853 880 925 947 974 985 1043 3557 3741 3755 3760 3811", "B3LYP-D4_atoms_Å": "As 0.000 0.000 0.000; O 0.189 -1.755 -0.417; Si 1.247 -2.464 -1.455; O 0.786 -2.179 -3.004; O 1.306 -4.081 -1.257; O 2.752 -1.915 -1.122; O 0.103 0.477 -1.749; O 1.784 0.328 0.283; H 0.606 -4.629 -1.642; H 2.749 -1.091 -0.589; H 1.959 0.386 1.238; H 0.476 -1.272 -3.171; H -0.127 1.415 -1.863", "its_clusters_with_outer_waters": [{"hydrogen_bonds_given_to_the_outer_waters": 5, "hydrogen_bonds_taken_from_them": 4, "ωB97M-V_charge_on_them_e": 0.17, "B3LYP-D4_bonds_to_the_centre_Å": {"O of H₃SiO₄": [1.805], "OH": [1.802, 1.817]}, "ωB97M-V_chemical_potential_less_that_with_no_outer_waters_kJ_per_mol": 1.4}], "the_first_cluster's_B3LYP-D4_atoms_Å": "As 0.000 0.000 0.000; O 0.038 -0.896 -1.567; Si 0.726 -0.844 -3.055; O 0.384 0.587 -3.786; O 0.074 -2.051 -3.933; O 2.330 -1.127 -3.013; O -0.376 1.664 -0.627; O 1.779 0.287 0.025; H -0.915 -2.052 -4.017; H 2.985 -0.367 -2.899; H 2.084 0.702 0.880; H 0.956 1.390 -3.649; H -1.339 1.760 -0.868; O -2.625 -1.792 -4.093; H -2.658 -0.806 -4.124; H -2.998 -2.086 -4.937; O 5.205 1.606 -0.507; H 4.648 2.327 -0.137; H 5.204 0.911 0.189; O 4.006 0.875 -2.858; H 4.418 1.102 -1.986; H 3.401 1.622 -3.067; O 1.291 3.708 -1.026; H 0.788 4.536 -0.995; H 0.639 2.982 -0.825; O 2.915 1.388 2.215; H 3.720 0.831 2.139; H 3.153 2.229 1.764; O 3.496 3.546 0.576; H 2.691 3.676 0.013; H 3.788 4.431 0.840; O 1.995 2.701 -3.432; H 1.748 3.190 -2.605; H 2.033 3.360 -4.142; O 5.026 -0.319 1.510; H 5.763 -0.717 1.995; H 4.472 -1.069 1.164; O 3.215 -2.060 0.526; H 3.411 -2.535 -0.314; H 2.643 -1.304 0.263; O -2.321 0.965 -3.981; H -1.332 0.948 -3.981; H -2.577 1.493 -4.752; O 3.569 -3.306 -1.934; H 4.476 -3.322 -2.273; H 3.132 -2.556 -2.407; O -2.941 1.830 -1.452; H -2.802 1.582 -2.400; H -3.307 2.727 -1.472"}, {"species": "[As(H₂SiO₄)(OH)₂]⁻", "spin": "singlet", "coordination_number": 3, "shape": "trigonal pyramidal", "bonds_to_the_centre": [{"donor": "O of H₂SiO₄", "B3LYP-D4_lengths_Å": [1.805], "ωB97M-V_bond_orders": [0.79]}, {"donor": "OH", "B3LYP-D4_lengths_Å": [1.798, 1.843], "ωB97M-V_bond_orders": [0.84, 0.75]}], "ωB97M-V_charges_e": {"As": 1.35, "H₂SiO₄": -1.34, "OH, on average": -0.51}, "the_ligands'_movable_protons_are_on": {"O": 2}, "most_positive_proton": {"on": "O", "ωB97M-V_charge_e": 0.412, "B3LYP-D4_bond_length_Å": 0.968}, "ωB97M-V_levels_eV": {"highest filled": -9.576, "lowest empty": 0.851}, "ωB97M-V_dipole_D": 9.81, "ωB97M-V_SMD_solvation_energy_kJ_per_mol": -318.0, "CCSD_T1_diagnostic": 0.0147, "B3LYP-D4_zero_point_energy_kJ_per_mol": 164.5, "symmetry_number": 1, "searched": {"relaxations by the learned potential": 220, "constitutions ranked by DFT": 16, "forms that DFT began to relax": 9}, "other_forms": [{"form": "[AsO(H₃SiO₄)(OH)]⁻", "spin": "singlet", "shape": "trigonal pyramidal", "donors": {"O of H₃SiO₄": 1, "O": 1, "OH": 1}, "the_ligands'_movable_protons_are_on": {"O": 3}, "free_energy_above_it_with_no_outer_waters_kJ_per_mol": {"ωB97M-V": -2.3, "PBE0-D3(BJ)": -3.6, "r²SCAN-D4": -5.5, "LC-ωPBE-D3(BJ)": -0.4}}], "B3LYP-D4_harmonic_wavenumbers_cm⁻¹": "39 65 93 147 200 232 252 256 263 309 318 368 377 448 548 560 625 775 789 822 861 873 903 978 1014 1302 2674 3765 3820 3822", "B3LYP-D4_atoms_Å": "As 0.000 0.000 0.000; O -4.173 0.997 -0.683; Si -2.645 1.620 -0.511; O -1.729 0.446 0.261; O -1.918 2.080 -1.838; O -2.973 2.808 0.604; O 0.605 1.563 0.766; O 0.125 0.490 -1.725; H -4.287 0.340 -1.385; H -2.213 3.331 0.899; H 1.540 1.454 1.011; H -0.618 1.173 -1.905", "forms_compared_with_outer_waters": {"about": "Each is from its own search, and as DFT left it. Their free energies are by ωB97M-V and the learned potential's vibrations, and are unsure by about 10 kJ/mol. ", "forms": [{"form": "[As(H₂SiO₄)(OH)₂]⁻", "spin": "singlet", "shape": "trigonal pyramidal", "donors": {"O of H₂SiO₄": 1, "OH": 2}, "the_ligands'_movable_protons_are_on": {"O": 2}, "free_energy_kJ_per_mol": 0}, {"form": "[AsO(H₃SiO₄)(OH)]⁻", "spin": "singlet", "shape": "trigonal pyramidal", "donors": {"O of H₃SiO₄": 1, "O": 1, "OH": 1}, "the_ligands'_movable_protons_are_on": {"O": 3}, "free_energy_kJ_per_mol": 13}]}, "its_clusters_with_outer_waters": [{"hydrogen_bonds_given_to_the_outer_waters": 3, "hydrogen_bonds_taken_from_them": 7, "ωB97M-V_charge_on_them_e": -0.25, "B3LYP-D4_bonds_to_the_centre_Å": {"O of H₂SiO₄": [1.824], "OH": [1.81, 1.82]}, "ωB97M-V_chemical_potential_less_that_with_no_outer_waters_kJ_per_mol": -12.9}], "the_first_cluster's_B3LYP-D4_atoms_Å": "As 0.000 0.000 0.000; O -3.982 0.871 -1.588; Si -2.498 1.515 -1.334; O -1.725 0.559 -0.194; O -1.535 1.633 -2.603; O -2.852 2.959 -0.605; O 0.672 1.524 0.735; O 0.552 0.416 -1.673; H -3.986 -0.056 -1.950; H -2.036 3.446 -0.318; H 0.486 1.523 1.711; H -0.205 0.926 -2.142; O -0.147 1.672 3.326; H -0.700 2.489 3.176; H 0.487 1.904 4.021; O -1.604 3.855 2.711; H -1.226 4.101 1.845; H -2.510 3.528 2.492; O 0.645 -1.765 -3.342; H 0.720 -1.007 -2.713; H 1.396 -1.667 -3.946; O -1.764 -0.572 -4.210; H -1.685 0.268 -3.686; H -0.926 -1.048 -4.021; O -0.395 3.971 0.041; H -0.170 4.103 -0.912; H 0.043 3.116 0.270; O -2.626 -2.916 -0.385; H -3.079 -3.749 -0.188; H -2.824 -2.324 0.384; O -3.148 -1.019 1.530; H -2.585 -0.979 2.337; H -2.726 -0.365 0.927; O -1.441 -0.739 3.713; H -1.010 0.145 3.617; H -1.904 -0.699 4.564; O 0.070 3.834 -2.687; H 0.954 3.417 -2.601; H -0.552 3.058 -2.720; O -3.741 -1.626 -2.590; H -3.006 -1.378 -3.204; H -3.318 -2.118 -1.847; O -4.029 2.827 1.870; H -4.787 3.429 1.918; H -3.729 2.865 0.929; O 2.450 2.356 -2.161; H 2.809 2.688 -1.324; H 1.857 1.612 -1.901"}], "run_times": ["a search by a learned potential (OrbMol-v2, with a cheap continuum), with single points and forces by B3LYP-D4 in C-PCM water in PySCF, 2 runs (15 to 16 atoms): 172 to 235 s each on 16 vCPUs (AMD EPYC, Intel Xeon).", "relaxation of the likeliest forms by B3LYP-D4 in C-PCM water, in PySCF, 2 runs (15 to 16 atoms): 316 to 695 s each on 8 vCPUs (AMD EPYC).", "a search by a learned potential (OrbMol-v2, with a cheap continuum), with single points by B3LYP-D4 in C-PCM water in PySCF (3 atoms): 18 s on 8 vCPUs (AMD EPYC).", "relaxation of the likeliest forms by B3LYP-D4 in C-PCM water, in PySCF (3 atoms): 17 s on 4 vCPUs (AMD EPYC).", "vibrations by B3LYP-D4 in C-PCM water, in PySCF (3 atoms): 5 s on 4 vCPUs (AMD EPYC).", "def2-TZVPD single points in PySCF, in four functionals in SMD water, and in ωB97M-V also in C-PCM and a vacuum, 9 runs (3 to 13 atoms): 11 to 273 s each on 4 vCPUs (AMD EPYC, Intel Xeon).", "vibrations by B3LYP-D4 in C-PCM water, in PySCF, 3 runs (12 to 13 atoms): 118 to 203 s each on 16 vCPUs (AMD EPYC, Intel Xeon).", "a search for forms with more bound waters by a learned potential (OrbMol-v2, with a cheap continuum), with single points by B3LYP-D4 in C-PCM water in PySCF, 2 runs (15 to 16 atoms): 43 to 48 s each on 8 vCPUs (AMD EPYC, Intel Xeon).", "a search of outer waters by a learned potential (OrbMol-v2, with a cheap continuum), 3 runs (48 to 49 atoms): 680 to 825 s each on 32 vCPUs (AMD EPYC).", "relaxation with outer waters by B3LYP-D4 in C-PCM water, in PySCF, 3 runs (48 to 49 atoms): 506 to 835 s each on 16 vCPUs (AMD EPYC, Intel Xeon).", "vibrations with outer waters by B3LYP-D4 in C-PCM water, in PySCF, 4 runs (48 to 49 atoms): 1,444 to 1,861 s each on 32 vCPUs (AMD EPYC, Intel Xeon).", "def2-TZVPD single points in PySCF, in three functionals in SMD water, 3 runs (48 to 49 atoms): 841 to 1,152 s each on 16 vCPUs (AMD EPYC)."]}